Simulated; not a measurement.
{"formula": "Rb2BaNb2O7", "space_group": "C2/m", "property": "band gap", "method": {"name": "HSE06, without phonons or spin–orbit coupling, but for the values that name the coupling", "program": "dft", "known_error": "In our tests on 25 oxides of early transition metals to which it gave 2 to 4 eV, HSE06 missed the measured gap, mostly an edge of absorption, by 0.4 eV on average, and was usually too wide."}, "notes": ["Coordinates of k are in the reciprocal axes of the conventional cell."], "values": {"band_gap_eV": 3.14, "gap_type": "indirect", "valence_top_at": "zone-boundary point k = (1, 0, −0.5)", "conduction_bottom_at": "Γ", "least_direct_gap_eV": 3.53, "least_direct_gap_at": "zone-boundary point k = (0, 0, 0.5)", "band_gap_with_spin_orbit_eV": 3.14}, "structure": {"cell": {"a": 5.737, "b": 5.732, "c": 11.656, "beta": 104.03}, "sites": [["Rb", "4i", 0.1939, 0, 0.3838], ["Ba", "2a", 0, 0, 0], ["Nb", "4i", 0.3934, 0, 0.8094], ["O", "2b", 0, 0.5, 0], ["O", "4i", 0.3278, 0, 0.6472], ["O", "8j", 0.1669, 0.2496, 0.823]], "relaxed_in": "r²SCAN", "starting_structure": "a calculated one from the Open Quantum Materials Database"}, "ground_state": {"method": "r²SCAN", "program": "dft", "energy_above_hull_meV_per_atom": 0, "band_gap_eV": 2.18, "magnetic_order": "none"}, "notes_on_the_results": {"notes": ["Spin–orbit coupling doesn't change the gap in r²SCAN on this structure, and so is taken not to change HSE06's."]}, "run_times": {"this_property": ["HSE06 single point with band energies (12 atoms, 48 k-points, bands at 4 k-points): 36 s on 16 vCPUs (Intel Xeon).", "r²SCAN+SOC single point with band energies (12 atoms, 48 k-points, with a search for the band edges over many further k-points): 22 s on 16 vCPUs (Intel Xeon).", "Together these used 15 vCPU-minutes.", "Of these, the runs added for a study of the band edges with spin–orbit coupling (methods run: r²SCAN+SOC) used 5.9 vCPU-minutes.", "A calculation may also rest on runs that weren't added for it."]}}